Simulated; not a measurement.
{"formula": "Ca2MgRh5B2", "space_group": "P4/mbm", "property": "orbital make-up of the electronic states", "method": {"name": "r²SCAN, with Löwdin's projections of the states", "program": "our DFT code", "known_error": "In our tests on 61 crystals, our DFT code and VASP agreed within 0.05 eV on a centre and 1 point on a share nine times in ten, but another choice of orbitals often changes a share by 10 to 60% of itself, and typically moves a centre by 0.1 eV, or by 0.3 for an early metal's d and 0.7 for a metal's p."}, "notes": ["Our DFT code projects the states on free atoms' orbitals, made orthogonal by Löwdin's method, and our own script averages over energy, so counts and shares are approximate.", "A shell's centre is the mean energy of the middle 80% of its filled states, over all its element's atoms, and its marks are the means around their 10% and 90% points. Its count includes its share of the bonds, so a formally empty shell has one too.", "Energies are from the Fermi level, and states are counted down to −12 eV, or −17 for B 2p. A shell may have gaps between its marks, so its centre is a mean and needn't be a level. Weight in a distant band can pull a mark far out, and the centre too.", "Densities of states are of both spins, and are converged to about 5%, except beside narrow peaks and in dips. Those at the Fermi level are averaged over about 0.1 eV, so beside a steep edge they take in its tail.", "The rest of the states lies in shells that aren't named, such as most elements' outer s, or in no orbital, as between the atoms. Most metals' empty p shells aren't projected on, so their neighbours' counts and shares take in part of that weight.", "The empty d shell of Ca is projected on for the shares, and not for the counts.", "The d shell of Ca is wide enough to take in part of the neighbours' states, so its weight at the Fermi level can be too high."], "structure": {"cell": {"a": 9.768, "c": 3.007}, "sites": [["Ca", "4g", 0.1771, 0.6771, 0], ["Mg", "2a", 0, 0, 0], ["Rh", "2c", 0, 0.5, 0.5], ["Rh", "8j", 0.0697, 0.2264, 0.5], ["B", "4g", 0.3772, 0.8772, 0]], "relaxed_in": "r²SCAN", "starting_structure": "a calculated one from the Alexandria database"}, "values": {"filled_shells": {"Rh 4d": {"electrons_per_atom": 8.5, "centre_eV": -2.4, "lower_mark_eV": -4.7, "upper_mark_eV": -0.9}, "B 2p": {"electrons_per_atom": 2.4, "centre_eV": -4.05, "lower_mark_eV": -5.6, "upper_mark_eV": -1.2}}, "states_at_the_fermi_level_per_eV_per_atom": 0.33, "mean_states_per_eV_per_atom_in_ranges_from_the_fermi_level": {"−1.5 to 0 eV": 0.94, "−0.3 to 0 eV": 0.34, "0 to 0.3 eV": 0.32, "0 to 1.5 eV": 0.28}, "shares_at_the_fermi_level_percent": {"Rh 4d": 55, "B 2p": 13, "Ca 3d": 8, "the rest": 25}, "states_at_the_fermi_level_per_eV_per_atom_of_its_element": {"Ca 3d": 0.13, "Rh 4d": 0.36, "B 2p": 0.21}}, "ground_state": {"method": "r²SCAN", "program": "our DFT code", "energy_above_hull_meV_per_atom": 0, "magnetic_order": "none"}, "notes_on_the_results": {"notes": ["Within 1.5 eV of the Fermi level the density of states, per eV and atom and averaged over about 0.1 eV, is highest (1.87) at −1.30 eV. It stays above half of that from −2.53 to −0.83 eV, which reaches beyond those 1.5 eV. Within 1.5 eV of the Fermi level it is lowest (0.23) at +1.10 eV."]}, "run_times": {"this_property": ["Our DFT code, r²SCAN single point with density of states, 2 runs (20 atoms, 192 k-points, 1,078-point k-mesh for the density of states): 57 to 75 s each on 16 vCPUs (Intel Xeon).", "Of these, the runs added for the analysis of the shells (methods run: r²SCAN) used 15 vCPU-minutes.", "Of these, the runs added for the analysis of the Fermi level (methods run: r²SCAN) used 20 vCPU-minutes.", "A calculation may also rest on runs that weren't added for it."]}}